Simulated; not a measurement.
{"formula": "Cu2ZnGeS4", "space_group": "Pmn2_1", "property": "point defect", "of": {"defect": "Cu on Zn's site"}, "method": {"name": "r²SCAN supercell at one k-point, searched from several starting structures in PBEsol, corrected for its size, and set against HSE06's band edges", "program": "VASP 6.6.1, with our DFT code for the band edges and the permittivity, and pydefect 0.10.1 for the correction", "known_error": "This sort of defect wasn't checked systematically, but donors' levels deeper than 0.1 eV were 0.4 eV from measured ones on average, and anion vacancies' 0.6 eV; formation energies were 0.5 eV off for Schottky and Frenkel pairs, nearly all in halides, and a like calculation of neutral oxygen vacancies was 0.8 eV off."}, "notes": ["Charges from +1 to −3 were calculated, in a supercell of 64 atoms whose images lie 11.6 Å apart. There, at one mean-value k-point, away from Γ, VASP relaxed 14 defect structures with PBEsol, and then, with r²SCAN, the best at each charge that the defect held. A relaxation stops, often at its first step in the second functional, once it is predicted to gain under 4 meV more in the first or 8 meV in the second, and that gain is counted. One that runs out of steps may have up to 50 meV left. The size correction (after Kumagai and Oba) uses a static permittivity of 9.3 to 10.2 by axis.", "Where Cu has a partly filled d or f shell, its levels are less sure, since r²SCAN misplaces such a shell.", "The remaining notes are on the crystal's structure and ground state.", "A real form can lie above another if it is made at high pressure or temperature. DFT can also misrank two forms, as r²SCAN puts rutile above anatase, and hcp Co above bcc.", "r²SCAN puts Cu's and Ag's filled d levels too high, so such a compound's gap is typically 0.6 to 1.1 eV too narrow, and can close."], "caution": "Some of these results are doubtful; see the notes after them.", "values": {"host_band_gap_eV": 1.77, "stable_charges": [0, -1], "transition_levels": [{"charges": "0/-1", "above_valence_band_eV": 0.11, "below_conduction_band_eV": 1.66, "kind": "probably a shallow acceptor"}], "formation_energy_with_fermi_level_at_valence_band_top_eV": {"0": 0.75, "-1": 0.86}, "formation_energy_with_fermi_level_in_mid_gap_eV": -0.03, "growth_for_these_energies": {"favours_the_defect": "most", "chemical_potentials_from_elements_at_0_K_eV": {"Cu": -0.34, "Zn": -1.35}, "in_equilibrium_with": ["solid ZnS from the Materials Project", "solid Cu₅Ge₂S₇ (structure by analogy)"]}, "opposite_growth": {"chemical_potentials_from_elements_at_0_K_eV": {"Cu": -0.35, "Zn": -1.36}, "in_equilibrium_with": ["elemental Ge", "solid GeS₂ from the Materials Project", "solid ZnS from the Materials Project"], "adds_to_formation_energy_eV": 0.01}, "unpaired_electrons": {"0": 1, "-1": 0}}, "structure": {"cell": {"a": 7.414, "b": 6.482, "c": 6.17}, "sites": [["Cu", "4b", 0.2492, 0.17, 0], ["Zn", "2a", 0, 0.3437, 0.4924], ["Ge", "2a", 0, 0.6672, 0.9924], ["S", "2a", 0, 0.341, 0.8723], ["S", "2a", 0, 0.678, 0.3571], ["S", "4b", 0.2441, 0.8379, 0.8686]], "relaxed_in": "r²SCAN", "starting_structure": "a calculated one from the Materials Project"}, "ground_state": {"method": "r²SCAN", "program": "our DFT code", "energy_above_hull_meV_per_atom": 6, "magnetic_order": "none"}, "notes_on_the_results": {"notes": ["Aligned by the mean electrostatic potential, HSE06's valence-band top lies 0.67 eV below r²SCAN's, and its conduction-band bottom 0.17 eV above r²SCAN's, whose gap is 0.93 eV with the supercell's settings. Unless it is said below, a deep level stays put while those edges move, so its depth changes by that edge's shift.", "At a charge of 0 the hole has a wide orbital made of the band's own states, so that hole's energy is counted from the valence-band top, and moves with it from r²SCAN to HSE06.", "At a charge of −1, it has 4 S at 2.27 to 2.31 Å, where Zn had 4 S at 2.32 to 2.36 Å. At a charge of 0, with one unpaired electron, it has 4 S at 2.26 to 2.31 Å, where Zn had 4 S at 2.32 to 2.36 Å.", "With the Fermi level at the valence-band top, the formation energy is 0.94 eV at a charge of +1. By these runs that charge is never stable, and in a larger cell the defect may not keep it.", "With the Fermi level less than 0.91 eV below the conduction-band bottom its energy is below zero, so it would form until it had pushed the Fermi level back.", "The level (0/−1) is probably shallow, since nearly all of its depth is the correction for the cell's size. Only the nearest neighbours are listed, so longer bonds may be left out.", "The remaining notes are on the crystal's structure and ground state.", "The crystal lies 6 meV per atom above another structure of this formula, one from our own calculations in space group I-4."]}, "run_times": {"this_property": ["Our DFT code, r²SCAN single point (16 atoms, 36 k-points): 16 s on 4 vCPUs (AMD EPYC).", "Our DFT code, HSE06 single point with band energies (16 atoms, 54 k-points, bands at 1 k-point): 2.0 min on 16 vCPUs (AMD EPYC).", "Our DFT code, r²SCAN single point with band energies (16 atoms, 64 k-points, bands at 4 k-points): 22 s on 4 vCPUs (AMD EPYC).", "Our DFT code, r²SCAN DFPT Γ-point phonons, permittivity and Born charges with their ground state (16 atoms, 96 k-points, 294-point k-mesh for the density and further k-points of its own for the field's response): 3.4 min on 16 vCPUs (AMD EPYC).", "pydefect, finite-size charge corrections, 14 runs: 2 to 3 s each on 4 vCPUs, summing to 30 s.", "Its runs, timed or not, include those on the perfect crystal, and any on an element, but not those behind its hull of competing phases."]}}